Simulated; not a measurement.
{"formula": "Cu2BeGeS4", "space_group": "I-42m", "property": "Seebeck coefficient against doping and temperature", "of": {"carriers": "electrons"}, "method": {"name": "Boltzmann equation at a constant relaxation time, on r²SCAN's bands with spin–orbit coupling", "program": "The DFT code and BoltzTraP2 26.3.1", "known_error": "In our tests on 18 doped crystals with gaps under 1 eV in r²SCAN, it missed 76 measured coefficients by 24 μV/K in the median, and nine in ten by under 100."}, "notes": ["BoltzTraP2 interpolated the bands from 207 k-points that symmetry leaves distinct, and misses further points near the edges by about 1 meV.", "Each mass is that of one parabolic band with as many electrons and the same conductivity or Seebeck coefficient. Those are of the electrons alone, and count the undoped crystal's own among them.", "The values without an axis are for grains of all orientations side by side.", "While one sign of carrier conducts, the coefficient depends on how the relaxation time changes with energy, and not on its length. The second set of values has scattering in proportion to the density of states, which in doped crystals missed measurements by more, nearly always falling short, and sometimes had the wrong sign.", "The highest power factor is sought among the dopings of 10¹⁷ to 10²¹ per cm³ that give the coefficient the carriers' own sign, and leave the Fermi level within 0.5 eV of the gap.", "Doping only moves the Fermi level in the static crystal's bands, which is crude at 10²¹ per cm³. Phonon drag and polarons are left out, and whether the crystal can be so doped or so heated isn't calculated.", "The remaining notes are on the crystal's structure and ground state.", "r²SCAN puts Cu's and Ag's filled d levels too high, so such a compound's gap is typically 0.6 to 1.1 eV too narrow, and can close."], "caution": "Some of these results are doubtful; see the notes after them.", "structure": {"cell": {"a": 5.072, "c": 10.663}, "sites": [["Cu", "4d", 0, 0.5, 0.25], ["Be", "2a", 0, 0, 0], ["Ge", "2b", 0, 0, 0.5], ["S", "8i", 0.2398, 0.2398, 0.1198]], "relaxed_in": "r²SCAN", "starting_structure": "a calculated one, made by putting other elements into a structure from the Materials Project or the Crystallography Open Database and relaxing it with the learned potential PET-OMat"}, "values": {"net_doping_per_cm3": [1e+18, 1e+19, 1e+20, 1e+21], "seebeck_coefficient_microvolt_per_K": {"300 K": [-468, -275, -118, -31], "600 K": [-562, -380, -197, -66], "900 K": [-224, -403, -251, -102]}, "seebeck_coefficient_with_scattering_by_density_of_states_microvolt_per_K": {"300 K": [-401, -210, -60, -8], "600 K": [-494, -304, -128, -18], "900 K": [-325, -347, -178, -36]}, "seebeck_coefficient_by_axis_microvolt_per_K": {"a": {"300 K": [-471, -279, -122, -32], "600 K": [-571, -386, -202, -68], "900 K": [-293, -418, -257, -105]}, "c": {"300 K": [-451, -257, -92, -6], "600 K": [-496, -338, -150, -18], "900 K": [154, -273, -192, -43]}}, "conductivity_over_relaxation_time_1e18_per_ohm_m_s": {"300 K": [0.06, 0.59, 5.5, 38], "600 K": [0.054, 0.52, 5.0, 36], "900 K": [0.19, 0.5, 4.4, 34]}, "conductivity_over_relaxation_time_by_axis_1e18_per_ohm_m_s": {"a": {"300 K": [0.076, 0.76, 7.2, 54], "600 K": [0.071, 0.69, 6.7, 52], "900 K": [0.24, 0.68, 6.1, 49]}, "c": {"300 K": [0.026, 0.26, 2.0, 5.2], "600 K": [0.019, 0.18, 1.5, 4.9], "900 K": [0.088, 0.15, 1.1, 4.6]}}, "undoped_seebeck_coefficient_microvolt_per_K": {"600 K": -175, "900 K": -138}, "undoped_seebeck_coefficient_with_scattering_by_density_of_states_microvolt_per_K": {"600 K": -383, "900 K": -287}, "undoped_seebeck_coefficient_by_axis_microvolt_per_K": {"a": {"600 K": -285, "900 K": -220}, "c": {"600 K": 260, "900 K": 244}}, "undoped_conductivity_over_relaxation_time_1e18_per_ohm_m_s": {"600 K": 0.01, "900 K": 0.17}, "undoped_conductivity_over_relaxation_time_by_axis_1e18_per_ohm_m_s": {"a": {"600 K": 0.012, "900 K": 0.22}, "c": {"600 K": 0.0061, "900 K": 0.092}}, "undoped_carriers_of_each_sign_per_cm3": {"600 K": 1.2e+17, "900 K": 2.5e+18}, "fermi_level_above_the_conduction_band_bottom_eV": {"300 K": [-0.07, -0.01, 0.08, 0.31], "600 K": [-0.21, -0.09, 0.05, 0.3], "900 K": [-0.29, -0.19, -0.01, 0.27]}, "conductivity_mass_in_electron_masses": {"300 K": [0.47, 0.48, 0.51, 0.75], "600 K": [0.54, 0.54, 0.57, 0.78], "900 K": [0.61, 0.61, 0.64, 0.83]}, "seebeck_mass_in_electron_masses": {"300 K": [0.82, 0.84, 0.95, 1.0], "600 K": [0.95, 0.96, 1.0, 1.1], "900 K": [1.0, 1.0, 1.1, 1.2]}, "highest_power_factor_over_relaxation_time_1e10_W_per_m_K2_s": {"300 K": 7.8, "600 K": 21, "900 K": 37}, "doping_at_that_power_factor_per_cm3": {"300 K": 1e+20, "600 K": 2e+20, "900 K": 5e+20}, "seebeck_coefficient_at_that_power_factor_microvolt_per_K": {"300 K": -102, "600 K": -140, "900 K": -140}, "gap_of_these_bands_eV": 0.68}, "ground_state": {"method": "r²SCAN", "program": "dft", "energy_above_hull_meV_per_atom": 26, "magnetic_order": "none"}, "notes_on_the_results": {"notes": ["The undoped crystal's own electrons and holes change the coefficient by 10 μV/K or more up to 10¹⁸ per cm³ at 600 K and up to 10¹⁹ at 900 K, and the second set's often at heavier doping and lower temperature too. Those values hang on the gap, and on giving electrons and holes the same relaxation time. r²SCAN usually makes a gap too narrow. HSE06 gives these bands a gap of 1.53 eV.", "The bands have a gap of 0.68 eV, against a gap of 0.69 eV without spin–orbit coupling.", "Within 0.3 eV of their bottom, the conduction bands have minima at the zone-boundary point k = (0.5, 0.5, 0) (2 valleys) and at Γ (one valley, 0.07 eV higher). Here k is in the reciprocal axes of the conventional cell. Valleys with a barrier of under 15 meV between them count as one.", "The undoped values hang on the gap, and the coefficient above all on the assumption that electrons and holes have the same relaxation time. At 300 K the gap is too wide for the sums to give them."]}, "run_times": {"this_property": ["r²SCAN+SOC single point with band energies, 3 runs (8 atoms, 128 k-points): from 11 s (bands at 38 k-points) to 29 s (bands at 122 k-points) on 16 vCPUs (AMD EPYC), summing to 60 s.", "BoltzTraP2, band interpolation and Boltzmann transport (8 atoms, 12 bands, 207 irreducible k-points): 8 s on 4 vCPUs (AMD EPYC).", "BoltzTraP2, band interpolation and search for valleys (8 atoms, 12 bands, 207 irreducible k-points): 5 s on 4 vCPUs (AMD EPYC).", "Together these used 17 vCPU-minutes."]}}